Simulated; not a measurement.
{"formula": "LuRh3B", "space_group": "Pm-3m", "property": "electric field gradients and quadrupole couplings", "method": {"name": "r²SCAN", "program": "dft", "known_error": "In our tests on 74 crystals, none a known magnet or with a U, 83 quadrupole couplings lay typically 10% from the measured ones, but small ones can be far off, and in four salts with nearly degenerate d orbitals Fe's Mössbauer splittings were mostly 1.6 to 3 times too large."}, "notes": ["The gradients are for atoms at rest. Vzz is the tensor's principal value of largest size.", "Spin–orbit coupling is left out, which can move the gradients at and beside Lu. In our tests it moved some heavy elements' by next to nothing, and Bi's in Bi₂Se₃ by over half.", "The gradients are those of the magnetic state, whose order, uneven filling of the orbitals or slight distortion can give a site a gradient or an asymmetry that the structure's symmetry forbids. Where it makes a site's atoms differ, the largest is given."], "caution": "The crystal's structure or ground state is in some doubt; see the notes after the results.", "values": {"sites": {"Lu": {"Vzz_1e21_V_per_m2": 0.0}, "Rh": {"Vzz_1e21_V_per_m2": -3.29, "asymmetry": 0.0, "Vzz_axis": "along ⟨100⟩ (towards a neighbouring B)"}, "B": {"Vzz_1e21_V_per_m2": 0.0}}}, "structure": {"cell": {"a": 4.142}, "sites": [["Lu", "1a", 0, 0, 0], ["Rh", "3c", 0, 0.5, 0.5], ["B", "1b", 0.5, 0.5, 0.5]], "relaxed_in": "r²SCAN", "starting_structure": "a measured one from the Crystallography Open Database"}, "ground_state": {"method": "r²SCAN", "program": "dft", "energy_above_hull_meV_per_atom": 0, "magnetic_order": "ferromagnetic", "kind_of_order_is_decided_in_this_method": false}, "notes_on_the_results": {"notes": ["Among the atoms of Rh, Vzz lies along 3 different directions.", "By Löwdin's projections, Rh's d orbitals hold 8.27 electrons, and dxy + dx²−y² − (dxz + dyz)/2 − dz² is +0.36, with z along the axis of Vzz. These counts move charge from anions to cations, so they compare only between sites with like neighbours, and to about 0.03 electron. A positive imbalance makes Vzz more positive, but uneven p orbitals, which aren't counted, often outweigh it.", "The remaining notes are on the crystal's structure and ground state.", "The magnetic order is undecided, since the lowest states are too close to rank with confidence. DFT often gives a metal weak moments that the real one lacks, so this one's may not be real."]}, "run_times": {"this_property": ["r²SCAN single point with electric field gradients, 2 runs (5 atoms, spin-polarised): 61 s (2,916 k-points) and 89 s (5,488 k-points) on 4 vCPUs (AMD EPYC).", "r²SCAN single point (5 atoms, 1,372 k-points, spin-polarised): 24 s on 4 vCPUs (AMD EPYC).", "Together these used 12 vCPU-minutes."]}}